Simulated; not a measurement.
{"material": "amorphous SiO₂/largely crystalline HfO₂ with an oxide layer of Ba, at 10.9×10¹⁴ cations/cm²", "family": "thinner and thicker dipole layers between amorphous silica and largely crystalline hafnia", "design": {"dopant": "Ba", "codopant": null, "share": 50, "cations": 12}, "added_cations_1e14_per_cm2": {"Ba": 10.88}, "method": "Learned potentials made this structure. NEP89 quenched the two films, and PET-MAD relaxed them, and then, with every mass set to 25 u, melted the middle of the stack at 5000 K, held it at 3200 K for 4.5 ps, cooled it to 1400 K in 9 ps and then to 100 K, and relaxed it. r²SCAN at 500 eV (PAW, Γ point, dipole correction) then relaxed it for up to 12 steps, towards 0.12 eV/Å. Atoms tagged 0 stayed where the potentials put them, and those tagged 2 moved as one body. The undoped stacks' and crystalline oxides' values were calculated beforehand in the DFT code, with the same PAW files. A threshold shift is the vacuum step of a blank, which is the same stack with a layer of HfO₂, less this stack's. The blank's layer has as many cations as this one. What HSE06 adds to the blank is taken from a blank with eight. No cell was tested for whether bonds still join the silica to the hafnia.", "check_against_measurements": "At this dose the method failed its check. With La, Al and Y, mean shifts from the blank were 0.37 V off, where predicting no shift gives 0.29, though the three came out in the measured order. From the stack with no layer, which wasn't the check's zero, they were 0.20 V off. The measured values were interpolated or scaled from other doses, and the other elements and quantities are unchecked at this one. No measured shift was compared for Ba.", "limits": "There is no silicon channel, gate metal or fixed charge, and the layer was put at the interface by hand. The potentials have no explicit long-range electrostatics. PET-MAD's energies favour large dipoles more than r²SCAN's do, so it probably exaggerates differences between layers. The slab's free faces can set its gap. The melt's height is fixed by an assumed volume for each oxide, which the added thickness mostly repeats.", "note": "This is one small glass. Its step scatters from glass to glass by 0.6 to 1.2 V, depending on the layer, so only the mean of many is a prediction. A state's shares are as the DFT code divides it among the atoms, and another division would give other shares.", "zero_of_the_shifts": "The blank only adds HfO₂ to HfO₂, which should shift nothing, yet its vacuum step lies 0.41 ± 0.05 V from that of the stack with no layer, for an unknown cause. So the zero of these shifts is unsure by about that much, and those from the blank were mostly more negative than the measured ones.", "threshold_shift_of_all_cells_V": {"mean": -1.905, "standard_error": 0.092, "cells": 128, "mean_from_the_stack_with_no_layer": -1.495}, "r2SCAN": {"vacuum_step_hafnia_less_silica_eV": -0.814, "slab_gap_eV": 2.814, "highest_filled_state_shares": {"O": 0.9, "Si": 0.0, "Hf": 0.01, "Ba": 0.1}, "lowest_empty_state_shares": {"O": 0.39, "Si": 0.0, "Hf": 0.61, "Ba": 0.0}, "threshold_shift_V": -1.07, "largest_force_left_eV_per_angstrom": 0.034, "dopants": {"Ba": {"effective_coordination_number": 5.42, "oxygen_bond_angstrom": 2.687, "share_of_its_oxygens_on_Si": 0.42, "share_of_its_oxygens_on_Hf": 0.53}}, "Si_O_Si_bridges": 44, "oxygens_on_one_Si": 8, "O_O_bonds": 0}, "structure_from_the_learned_potentials": {"cell_angstrom": [10.5, 10.5, 31.0], "elements": "O O O Si O O O Si Si Si O O O O Si O O O O O O O O O O Si Si O O O Si Si O Si O O Si O O O Si Si Si O Si O O Si O O O O O O O O Si O Si O O Si Si O Si O Si Si O Si O O O Hf O O Hf O O Hf O O O Hf O O Hf Hf Hf O O Hf Hf O O O Hf Hf O O O O O O O Hf O Hf Hf Hf O O O O O O O Hf O O Hf O O Hf O Hf O O O Hf Hf O Hf O O O O O O O O Hf Hf O O Ba O Ba Ba O Ba O O O O Ba Ba Ba O O Ba Ba O Ba Ba O Ba O", "tags": "100111011010110110000010100110101110001000001010011100100010110000110111221221111112122221112211212222122111121212221111221121111111212112222121111111111111111111111111", "positions_angstrom": [[7.468, 9.552, 12.392], [8.244, 7.063, 5.003], [1.873, 1.411, 6.822], [3.008, 5.391, 11.118], [0.134, 2.236, 10.689], [2.192, 6.206, 10.004], [1.326, 9.439, 7.091], [8.222, 5.221, 11.136], [9.692, 2.557, 9.432], [7.905, 9.722, 8.299], [7.578, 3.684, 11.464], [9.821, 8.393, 6.281], [7.689, 6.364, 12.076], [10.464, 4.388, 14.15], [4.308, 3.884, 6.212], [3.402, 0.747, 11.356], [5.912, 3.063, 9.608], [9.495, 9.501, 8.628], [7.973, 9.884, 5.088], [5.726, 4.216, 5.488], [7.394, 2.097, 5.356], [3.8, 10.243, 7.317], [7.633, 0.558, 14.696], [7.485, 3.846, 7.405], [7.732, 5.7, 9.576], [7.238, 3.66, 5.792], [0.405, 1.994, 6.572], [9.407, 9.121, 14.038], [5.243, 8.988, 11.175], [1.698, 5.361, 7.558], [4.254, 8.091, 12.121], [2.68, 9.256, 7.939], [3.7, 4.089, 10.411], [2.433, 10.079, 11.03], [8.268, 1.84, 9.75], [7.784, 0.582, 7.418], [1.443, 4.853, 6.028], [3.001, 4.612, 5.517], [6.343, 1.144, 11.363], [8.394, 4.509, 5.013], [8.338, 4.94, 8.263], [3.43, 1.327, 7.212], [1.965, 6.646, 8.497], [0.536, 7.417, 8.554], [6.502, 9.998, 11.171], [4.382, 4.26, 7.815], [9.455, 4.129, 9.171], [0.031, 8.687, 7.684], [7.431, 8.528, 7.26], [2.348, 9.64, 9.456], [9.216, 0.917, 12.571], [1.081, 1.892, 13.207], [0.649, 3.451, 5.935], [0.347, 5.81, 5.224], [9.846, 5.129, 11.578], [4.195, 2.248, 6.124], [9.213, 5.822, 5.54], [9.158, 5.789, 7.166], [7.008, 2.411, 10.565], [9.852, 1.128, 5.692], [0.842, 10.347, 11.431], [0.255, 1.271, 12.043], [8.248, 0.815, 5.864], [3.086, 7.684, 7.879], [8.273, 8.459, 5.845], [10.147, 2.132, 7.967], [0.426, 5.231, 12.871], [4.404, 3.327, 9.149], [3.798, 1.894, 8.684], [8.448, 10.287, 13.549], [0.701, 6.751, 13.279], [7.15, 9.73, 9.701], [9.175, 1.107, 23.721], [5.252, 9.943, 24.422], [5.907, 7.32, 16.527], [3.978, 2.801, 25.619], [5.451, 6.264, 24.109], [1.571, 8.149, 19.99], [9.475, 7.91, 23.273], [3.151, 4.94, 21.2], [10.039, 6.215, 18.119], [4.763, 4.48, 20.23], [1.406, 0.783, 20.08], [2.871, 7.826, 25.366], [9.512, 7.86, 20.361], [1.083, 4.477, 23.926], [5.345, 2.73, 24.079], [7.805, 1.064, 25.257], [0.414, 6.473, 23.909], [3.782, 9.706, 21.554], [7.743, 5.964, 20.925], [5.142, 3.412, 16.125], [2.631, 4.48, 25.228], [3.432, 9.781, 25.814], [8.943, 3.922, 23.393], [7.081, 7.015, 23.114], [0.013, 2.675, 24.186], [2.556, 1.015, 21.699], [6.05, 8.212, 24.911], [6.9, 6.051, 25.606], [3.837, 4.384, 23.583], [6.366, 4.449, 23.702], [1.254, 9.746, 22.157], [8.765, 9.585, 25.219], [1.177, 8.421, 24.456], [0.295, 6.345, 19.901], [6.58, 2.709, 21.902], [7.671, 0.883, 21.84], [8.144, 4.117, 21.384], [8.026, 7.685, 24.78], [2.473, 3.05, 20.964], [9.174, 2.734, 25.739], [7.434, 3.658, 19.527], [1.5, 2.81, 25.791], [1.602, 6.235, 25.67], [1.155, 0.818, 24.251], [3.952, 6.823, 21.192], [7.764, 7.946, 21.411], [3.622, 4.537, 16.701], [6.508, 8.241, 19.905], [10.262, 9.914, 23.658], [3.905, 7.854, 23.708], [6.553, 9.603, 22.198], [5.642, 2.753, 19.908], [6.189, 0.121, 25.997], [5.309, 9.867, 20.173], [9.086, 2.137, 20.897], [10.102, 4.623, 20.802], [5.198, 4.227, 14.267], [2.625, 8.109, 21.816], [0.469, 2.817, 20.387], [5.35, 2.4, 18.019], [7.937, 4.377, 25.104], [6.828, 0.752, 20.004], [6.468, 1.002, 23.692], [1.41, 6.439, 22.141], [2.033, 5.352, 19.593], [6.699, 2.816, 25.587], [9.33, 6.11, 25.117], [3.855, 1.004, 23.743], [4.056, 6.092, 25.628], [0.102, 9.63, 20.177], [2.73, 1.2, 25.39], [0.81, 2.105, 22.358], [9.172, 9.975, 21.711], [7.347, 5.963, 18.261], [4.303, 1.676, 15.573], [9.896, 8.082, 11.633], [10.431, 8.383, 16.393], [1.991, 4.783, 12.249], [2.963, 1.311, 17.955], [4.45, 9.73, 18.431], [4.264, 1.332, 20.519], [2.761, 8.676, 11.839], [2.061, 7.314, 16.51], [3.52, 2.392, 13.143], [1.031, 4.596, 16.777], [8.213, 3.062, 14.099], [9.963, 10.055, 18.41], [7.17, 3.883, 16.295], [6.67, 6.313, 14.378], [3.134, 6.271, 14.604], [0.368, 2.763, 18.411], [5.467, 9.734, 15.799], [3.851, 7.011, 18.232], [4.73, 8.126, 13.645], [8.426, 1.755, 18.005], [4.091, 6.451, 11.743]]}, "structure_after_r2SCAN": {"cell_angstrom": [10.5, 10.5, 31.0], "elements": "O O O Si O O O Si Si Si O O O O Si O O O O O O O O O O Si Si O O O Si Si O Si O O Si O O O Si Si Si O Si O O Si O O O O O O O O Si O Si O O Si Si O Si O Si Si O Si O O O Hf O O Hf O O Hf O O O Hf O O Hf Hf Hf O O Hf Hf O O O Hf Hf O O O O O O O Hf O Hf Hf Hf O O O O O O O Hf O O Hf O O Hf O Hf O O O Hf Hf O Hf O O O O O O O O Hf Hf O O Ba O Ba Ba O Ba O O O O Ba Ba Ba O O Ba Ba O Ba Ba O Ba O", "tags": "100111011010110110000010100110101110001000001010011100100010110000110111221221111112122221112211212222122111121212221111221121111111212112222121111111111111111111111111", "positions_angstrom": [[7.215, 9.53, 12.413], [8.244, 7.063, 5.003], [1.873, 1.411, 6.822], [3.024, 5.409, 11.099], [0.092, 2.211, 10.68], [2.2, 6.198, 9.984], [1.326, 9.439, 7.091], [8.155, 5.192, 11.157], [9.669, 2.57, 9.418], [7.905, 9.722, 8.299], [7.526, 3.653, 11.495], [9.821, 8.393, 6.281], [7.618, 6.346, 12.076], [10.628, 4.577, 14.166], [4.308, 3.884, 6.212], [3.281, 0.758, 11.436], [5.914, 3.107, 9.582], [9.495, 9.501, 8.628], [7.973, 9.884, 5.088], [5.726, 4.216, 5.488], [7.394, 2.097, 5.356], [3.8, 10.243, 7.317], [7.545, 0.657, 14.617], [7.485, 3.846, 7.405], [7.706, 5.665, 9.58], [7.238, 3.66, 5.792], [0.405, 1.994, 6.572], [9.224, 9.125, 13.962], [5.128, 8.99, 11.001], [1.698, 5.361, 7.558], [4.196, 8.119, 12.029], [2.68, 9.256, 7.939], [3.682, 4.082, 10.406], [2.354, 10.078, 11.027], [8.231, 1.878, 9.712], [7.784, 0.582, 7.418], [1.443, 4.853, 6.028], [3.001, 4.612, 5.517], [6.247, 1.134, 11.255], [8.394, 4.509, 5.013], [8.338, 4.94, 8.263], [3.43, 1.327, 7.212], [1.965, 6.646, 8.497], [0.536, 7.417, 8.554], [6.382, 9.996, 11.111], [4.382, 4.26, 7.815], [9.48, 4.146, 9.148], [0.031, 8.687, 7.684], [7.431, 8.528, 7.26], [2.32, 9.696, 9.435], [9.009, 0.809, 12.362], [0.687, 1.857, 13.287], [0.649, 3.451, 5.935], [0.347, 5.81, 5.224], [9.764, 5.054, 11.608], [4.195, 2.248, 6.124], [9.213, 5.822, 5.54], [9.158, 5.789, 7.166], [6.97, 2.41, 10.55], [9.852, 1.128, 5.692], [0.759, 10.32, 11.426], [0.076, 1.202, 12.001], [8.248, 0.815, 5.864], [3.086, 7.684, 7.879], [8.273, 8.459, 5.845], [10.147, 2.132, 7.967], [0.423, 5.34, 12.79], [4.397, 3.332, 9.149], [3.798, 1.894, 8.684], [8.261, 10.288, 13.479], [0.64, 6.892, 13.024], [7.17, 9.704, 9.708], [8.766, 1.51, 23.583], [4.842, 10.346, 24.284], [5.686, 7.563, 16.418], [3.569, 3.204, 25.482], [5.042, 6.667, 23.971], [1.223, 8.535, 19.849], [9.059, 8.317, 23.13], [2.807, 5.28, 21.099], [9.761, 6.617, 17.996], [4.366, 4.814, 20.067], [1.031, 1.158, 19.947], [2.462, 8.23, 25.228], [9.151, 8.219, 20.245], [0.674, 4.88, 23.788], [4.936, 3.134, 23.941], [7.396, 1.467, 25.119], [0.004, 6.876, 23.771], [3.404, 10.085, 21.397], [7.36, 6.353, 20.836], [4.918, 3.616, 15.973], [2.222, 4.883, 25.091], [3.023, 10.184, 25.676], [8.539, 4.323, 23.256], [6.666, 7.423, 22.982], [-0.396, 3.078, 24.048], [2.177, 1.394, 21.563], [5.641, 8.615, 24.773], [6.49, 6.454, 25.469], [3.428, 4.787, 23.446], [5.956, 4.852, 23.564], [0.875, 10.122, 22.036], [8.356, 9.988, 25.082], [0.768, 8.825, 24.318], [-0.024, 6.732, 19.798], [6.204, 3.105, 21.748], [7.293, 1.28, 21.716], [7.779, 4.504, 21.238], [7.617, 8.089, 24.643], [2.092, 3.412, 20.867], [8.765, 3.137, 25.601], [7.077, 4.072, 19.378], [1.091, 3.213, 25.653], [1.192, 6.638, 25.532], [0.746, 1.221, 24.113], [3.594, 7.168, 21.125], [7.402, 8.338, 21.303], [3.484, 4.77, 16.709], [6.177, 8.633, 19.767], [9.853, 10.317, 23.52], [3.496, 8.257, 23.57], [6.171, 9.997, 22.07], [5.304, 3.114, 19.751], [5.78, 0.524, 25.859], [4.953, 10.245, 20.041], [8.709, 2.514, 20.75], [9.726, 5.005, 20.648], [4.715, 4.48, 14.163], [2.256, 8.491, 21.679], [0.086, 3.184, 20.249], [5.157, 2.642, 17.867], [7.528, 4.78, 24.966], [6.467, 1.131, 19.883], [6.059, 1.406, 23.555], [0.992, 6.852, 21.998], [1.695, 5.713, 19.486], [6.29, 3.219, 25.449], [8.92, 6.513, 24.979], [3.446, 1.408, 23.605], [3.647, 6.495, 25.49], [-0.264, 9.995, 20.055], [2.321, 1.603, 25.252], [0.405, 2.49, 22.226], [8.79, 10.365, 21.57], [7.127, 6.406, 18.189], [4.033, 1.884, 15.467], [9.669, 8.136, 11.529], [10.26, 8.734, 16.351], [1.954, 4.837, 12.188], [2.659, 1.638, 17.825], [4.115, 10.045, 18.301], [3.89, 1.713, 20.341], [2.684, 8.651, 11.767], [1.846, 7.55, 16.454], [3.18, 2.526, 13.139], [0.886, 4.974, 16.805], [8.531, 3.074, 14.071], [9.603, 10.401, 18.287], [6.967, 4.033, 15.956], [6.489, 6.348, 14.338], [2.95, 6.492, 14.553], [-0.016, 3.114, 18.276], [5.258, 9.93, 15.69], [3.635, 7.28, 18.185], [4.659, 8.241, 13.543], [8.055, 2.105, 17.878], [4.106, 6.476, 11.682]]}, "run_times": ["melt and quench of 2 cells with the learned potential PET-MAD, 64 runs (168 atoms): 2,013 to 5,289 s each on 4 vCPUs (AMD EPYC, Intel Xeon).", "r²SCAN relaxation, 127 runs (168 atoms): 137 to 1,746 s each on 16 vCPUs (AMD EPYC, Intel Xeon).", "HSE06 single point, 4 runs (168 atoms): 495 to 1,125 s each on 16 vCPUs (AMD EPYC, Intel Xeon).", "r²SCAN relaxation (168 atoms): 643 s on 16 vCPUs (AMD EPYC)."]}